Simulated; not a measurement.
{"material": "amorphous Zr₃₆Hf₂₆Nb₂₃Al₁₅ oxide", "nominal_atomic_percent": {"Al": 4.93, "Hf": 8.55, "Nb": 7.57, "O": 67.11, "Zr": 11.84}, "how_its_cells_were_made": "The learned potential PET-MAD-S 1.6 cooled 6 melts of about 99 atoms (starting temperature 4200 to 4500 K) at 93 to 99 K/ps, with its pressure corrected to DFT's, to 45% of their starting temperature, and then to 300 K in a few ps. VASP, in r²SCAN+rVV10 without spin, then relaxed each glass's atoms and volume at 0 K. Springs kept the hot anions from pairing. So fast a quench leaves more disorder than a real glass has, and the composition may really crystallise or unmix.", "cell": "Number 2 of 6. One cell's values scatter about the glass's.", "atoms_in_the_cell": {"Al": 4, "Hf": 8, "Nb": 8, "O": 66, "Zr": 12}, "structure": {"method": "A learned potential's quench, last relaxed in r²SCAN+rVV10 by our DFT code.", "cubic_cell_side_angstrom": 10.772, "positions_angstrom": {"Al": [[7.99, 8.26, 10.22], [5.42, 9.88, 10.6], [10.76, 0.96, 5.05], [2.02, 2.58, 3.56]], "Hf": [[2.67, 6.2, 4.04], [8.92, 2.69, 8.3], [5.83, 10.72, 2.67], [8.99, 6.17, 7.78], [5.6, 6.36, 9.56], [6.18, 2.62, 0.34], [5.83, 7.79, 5.91], [0.87, 3.62, 6.52]], "Nb": [[7.58, 4.26, 5.61], [9.11, 9.84, 2.67], [3.74, 9.04, 8.13], [9.04, 9.6, 7.06], [0.02, 7.19, 2.14], [3.98, 1.6, 8.44], [2.19, 9.84, 3.22], [5.89, 6.99, 2.25]], "O": [[9.06, 4.54, 9.45], [1.86, 3.67, 0.25], [2.94, 9.59, 1.54], [7.02, 9.71, 9.93], [4.17, 10.53, 3.76], [9.18, 7.87, 2.9], [1.5, 4.86, 8.02], [8.9, 9.22, 0.84], [7.42, 3.1, 7.03], [4.55, 9.41, 6.3], [1.67, 0.22, 4.83], [7.73, 3.46, 1.42], [9.66, 10.34, 5.51], [4.1, 6.57, 5.54], [2.25, 6.08, 10.27], [9.67, 4.43, 6.83], [3.55, 2.3, 4.43], [7.85, 2.03, 9.91], [0.4, 9.33, 2.73], [4.98, 7.42, 7.77], [7.54, 6.95, 8.95], [4.6, 6.48, 0.63], [10.53, 6.51, 9.06], [2.77, 10.69, 7.45], [4.66, 10.64, 9.07], [0.01, 0.46, 10.25], [6.08, 1.95, 3.0], [10.56, 1.78, 6.7], [2.44, 1.39, 9.7], [2.34, 2.32, 7.23], [4.88, 1.53, 6.79], [5.95, 7.84, 3.91], [8.32, 0.72, 1.53], [4.4, 5.12, 8.6], [2.26, 6.71, 1.98], [4.56, 8.38, 9.9], [0.32, 9.9, 7.67], [7.5, 10.03, 3.56], [0.13, 2.81, 8.98], [0.7, 8.08, 0.39], [7.33, 9.0, 6.6], [5.62, 9.0, 1.5], [5.05, 2.62, 9.46], [6.48, 4.67, 10.3], [9.3, 9.01, 9.22], [2.56, 8.29, 4.1], [5.53, 0.67, 0.74], [0.64, 2.69, 4.59], [7.44, 6.1, 6.25], [2.13, 4.95, 5.6], [7.16, 5.71, 2.49], [0.57, 6.36, 3.68], [9.95, 0.77, 3.43], [7.15, 7.11, 0.52], [4.68, 3.58, 1.34], [8.61, 3.53, 4.25], [2.59, 4.16, 2.97], [2.28, 9.28, 9.55], [4.47, 5.72, 2.99], [1.95, 1.29, 2.33], [8.86, 0.56, 8.15], [10.43, 2.82, 1.35], [9.79, 7.79, 6.99], [2.31, 7.72, 7.67], [10.12, 5.77, 1.0], [5.88, 4.2, 4.96]], "Zr": [[0.55, 4.77, 9.81], [8.12, 5.22, 0.57], [3.64, 0.52, 5.62], [4.84, 3.49, 3.42], [0.51, 8.36, 8.98], [3.16, 4.99, 1.09], [0.96, 0.9, 8.27], [1.19, 1.76, 0.55], [3.18, 5.9, 7.28], [8.72, 0.15, 10.26], [9.02, 2.39, 2.59], [2.79, 7.96, 0.35]]}}, "density": {"method": "The volume that VASP's r²SCAN+rVV10 gave after the learned potential's quench.", "known_error": "It was 4% from the measured density (root mean square) in 45 oxide glasses and dense films.", "g_per_cm3": 5.89}, "thermal_conductivity": {"method": "Calculated by the harmonic theory of Allen and Feldman, in r²SCAN+rVV10 without spin, by our plane-wave PAW DFT code. That relaxed the cell's atoms again at its volume, to 0.003 eV/Å, and found its force constants by perturbation theory, at 500 eV and Γ. They were interpolated to 4×4×4 wavevectors, with the long-ranged forces of the Born charges. A mode's diffusivity sums its couplings to the others by the heat flux, and we gave that sum's delta function a Gaussian's standard deviation of 1.2 meV, which is four spacings of the lower half of the modes. The modes have Bose–Einstein statistics, and the structure is frozen at every temperature. Anharmonicity, the long free paths of sound waves, any electrons' heat and a film's interfaces are left out.", "known_error": "It usually reads low, and it failed its check on films. For about 55 bulk oxide glasses at room temperature, it gave a median 0.8 of the measured value, and 0.65 to 1.1 for eight in ten. About a quarter of those were measured as diffusivities, which we multiplied by our own heat capacities. For 19 oxide and nitride films the median was 0.8 too, but that range was 0.5 to 1.6, and it predicted the changes between one laboratory's films no better than assuming none. In–Zn and In–Ga–Zn oxides read 0.45 to 0.75, and no oxide of Hf or Zr could be checked. Other temperatures are nearly unchecked, and the cold values can be much lower still, as Si₃N₄'s was at 100 K.", "cautions": ["Some of these results are doubtful; see the notes after them."], "at_300_k_w_per_m_k": 0.825, "along_x_y_and_z_at_300_k_w_per_m_k": [0.798, 0.858, 0.819], "by_temperature_w_per_m_k": {"100 K": 0.394, "150 K": 0.553, "200 K": 0.672, "250 K": 0.761, "300 K": 0.825, "400 K": 0.907, "500 K": 0.954, "600 K": 0.983}, "notes_on_the_results": {"cautions": ["In this cell, some interpolated modes away from Γ are imaginary, and are left out."]}}, "dielectric_response": {"method": "Perturbation theory in r²SCAN+rVV10 by our DFT code, on a shifted 2×2×2 mesh, with the ions' part from the harmonic modes at Γ. One soft mode can dominate that part in a cell.", "known_error": "These weren't themselves checked against measurements. In 356 oxide cells both constants were a median 2% above those of a method in VASP, whose static constant erred by about 25% against measured oxides. That one was 1.6 to 1.8 times too high for five of nine films with much La or Zr, and only 0.4 to 0.6 of the four highest measured constants, those of Nb₂O₅, SrTa₂O₆, LaLuO₃ and a bismuth borate.", "electronic_dielectric_constant": 4.35, "static_dielectric_constant": 19.2, "mean_born_charges_e": {"Al": 3.15, "Hf": 5.33, "Nb": 5.57, "O": -2.43, "Zr": 5.02}}, "run_times": ["r²SCAN+rVV10 relaxation, perturbation theory with a field and Allen–Feldman sums in our DFT code (98 atoms): 575 s on 16 vCPUs (AMD EPYC)."]}